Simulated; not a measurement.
{"material": "NbCo₂ on α-Ga₂O₃(0001)", "family": "contacts to zinc oxide and gallium oxide", "design": {"semiconductor": "alpha-Ga2O3", "face": "(0001)", "contact": "NbCo2"}, "name": "NbCo₂ on α-Ga₂O₃(0001)", "semiconductor": "alpha-Ga2O3", "semiconductor_face": "(0001)", "contact": "NbCo2", "contact_structure": "relaxed from COD 1525052", "contact_space_group": "Fd-3m", "spin": "collinear, started from parallel moments", "terminating_element": null, "segregated_element": null, "method": "Periodic cells of alternating semiconductor and contact, each with two interfaces and its own orientation of the contact, which takes the strain. The learned potential PET-MAD chose each cell's endings and arrangement. Our DFT code then relaxed all but the semiconductor's middle in r²SCAN (PAW, 480 eV). A barrier joins r²SCAN's Fermi level to the bulk's HSE06 band edges through the electrostatic potential in that middle, with spin–orbit coupling in the valence edge. It and the interface energy are means of the cell's two interfaces. The interface energy is against the bulk semiconductor and the strained contact, whose strain energy is r²SCAN's, at the chemical potentials given, which are in the middle of any range that is left free, and against the pure element for any added atoms. What any stress in that crystal adds to their difference is taken out. The comparison with measurements doesn't test that strain energy. The interface energy with no reservoir has each cell at the potentials that favour it least, of those that the two crystals allow. A relaxation has settled once its forces are under 0.12 eV/Å and the next step promises under 0.03 eV, or once they are under 0.35 eV/Å and two steps have gained under 0.03 eV.", "check_against_measurements": {"summary": "This method failed its comparison with measurements on such contacts. Against published electron barriers of 28 contacts on ZnO and β-Ga₂O₃, it was 0.57 eV off (root mean square), and 0.28 eV too low on average. The difference between two contacts was 0.75 eV off, which is worse than the 0.25 eV of predicting none, as it makes barriers vary with the metal far more than measured ones do. Compounds and interface energies are unchecked. That comparison came before the search was made to favour stoichiometric faces, and a rerun of most of its cases was still worse than predicting none. The calculated gaps of ZnO and β-Ga₂O₃ are only 2.50 and 4.19 eV, against a measured 3.35 (as quoted in Allen's thesis, University of Canterbury, 2008) and 4.88 (as quoted by Mock et al., Physical Review B 96, 245205, 2017), so hole barriers are probably too low. So these values are this method's, and aren't known to be a real contact's.", "properties": {}}, "notes": ["every interface is clean and at 0 K; the search lets the outer 3 to 4 Å of each crystal mix, which for a reactive metal can take up most or all of the contact, as that may be only 11 Å thick", "the search is short and can miss the lowest arrangement, and the barriers have no image lowering or band bending", "the k-mesh is shifted to leave out the zone's centre, so states at a band's very edge aren't sampled; a negative barrier means that the Fermi level lies in the band, and its size is rough", "VASP supplied the band edges' small steps from the k-mesh to the true extrema, and the spin–orbit shift", "in choosing the cells, any more or less O than a stoichiometric face has was priced at whichever end of the semiconductor's range of chemical potentials favours it least"], "electron_barrier_eV": 0.82, "hole_barrier_eV": 3.8, "hse06_band_gap_eV": 4.62, "interface_energy_J_per_m2": 0.7, "interface_energy_with_no_reservoir_J_per_m2": 0.73, "values_are": "means over the cells", "cells_without_a_result": 0, "barrier_standard_error_eV": 0.19, "barrier_standard_error_is": "from the 0.27 eV by which such a contact's cells usually scatter", "chemical_potentials_against_the_elements_eV": {"Ga": -2.59, "O": -1.72, "Nb": -0.13, "Co": -0.07}, "cells": [{"contact_face": "(111)", "contact_strains_percent": [4.0, 4.0], "area_angstrom2": 43.0, "formula": "Co30Ga36Nb16O54", "electron_barrier_eV": 0.76, "hole_barrier_eV": 3.86, "interface_energy_J_per_m2": 0.78, "k_mesh": [6, 4, 1], "largest_force_eV_per_angstrom": 0.079, "relaxation_settled": true, "thickest_mixed_layer_angstrom": 0.0, "contact_atoms": 46, "contact_atoms_over_3.6_angstrom_from_the_semiconductors": 30, "structure_from_the_learned_potential": {"lattice_angstrom": [[4.984, 0.0, 0.0], [0.0, 8.633, 0.0], [2.505, 1.311, 34.898]], "species": ["Co", "Co", "Nb", "Nb", "Co", "Co", "Co", "Co", "Co", "Co", "Nb", "Nb", "Ga", "Ga", "O", "O", "O", "O", "O", "O", "Ga", "Ga", "Ga", "Ga", "O", "O", "O", "O", "O", "O", "Ga", "Ga", "Ga", "Ga", "O", "O", "O", "O", "O", "O", "Ga", "Ga", "Ga", "Ga", "O", "O", "O", "O", "O", "O", "Ga", "Ga", "Ga", "Ga", "O", "O", "O", "O", "O", "O", "Ga", "Ga", "Ga", "Ga", "O", "O", "O", "O", "O", "O", "Ga", "Ga", "Ga", "Ga", "O", "O", "O", "O", "O", "O", "Ga", "Ga", "Ga", "Ga", "O", "O", "O", "O", "O", "O", "Ga", "Ga", "Ga", "Ga", "O", "O", "O", "O", "O", "O", "Ga", "Ga", "Nb", "Nb", "Co", "Co", "Co", "Co", "Co", "Co", "Nb", "Nb", "Co", "Co", "Nb", "Nb", "Co", "Co", "Co", "Co", "Co", "Co", "Nb", "Nb", "Co", "Co", "Nb", "Nb", "Co", "Co", "Co", "Co", "Co", "Co", "Nb", "Nb"], "cartesian_positions_angstrom": [[2.588, 4.357, -13.744], [0.096, 0.042, -13.744], [4.821, 5.849, -13.434], [2.33, 1.532, -13.434], [3.755, 7.86, -11.97], [1.265, 3.543, -11.97], [2.295, 5.816, -11.939], [4.787, 1.499, -11.939], [3.784, 3.757, -11.872], [1.29, 8.073, -11.872], [0.012, 5.763, -10.634], [2.504, 1.446, -10.634], [2.498, 7.196, -9.835], [0.005, 2.879, -9.834], [4.249, 7.076, -9.014], [1.757, 2.76, -9.013], [4.215, 4.464, -9.006], [1.722, 0.147, -9.007], [4.003, 1.423, -8.999], [1.511, 5.74, -8.999], [0.001, 0.001, -8.131], [2.494, 4.318, -8.131], [2.494, 1.439, -7.554], [0.002, 5.755, -7.554], [3.471, 8.624, -6.758], [0.764, 7.326, -6.76], [0.979, 4.307, -6.759], [3.256, 3.01, -6.76], [0.753, 1.318, -6.759], [3.245, 5.634, -6.759], [0.0, 2.878, -5.895], [2.492, 7.194, -5.895], [4.984, -0.0, -5.296], [2.492, 4.316, -5.296], [1.74, 8.507, -4.508], [4.223, 1.57, -4.509], [1.514, 2.872, -4.508], [4.232, 4.19, -4.508], [1.731, 5.886, -4.509], [4.007, 7.189, -4.508], [2.492, 1.439, -3.657], [0.0, 5.755, -3.657], [0.0, 2.878, -3.064], [2.492, 7.194, -3.064], [0.757, 4.445, -2.24], [3.249, 2.75, -2.24], [0.979, 1.439, -2.24], [3.249, 0.128, -2.24], [0.757, 7.066, -2.24], [3.471, 5.755, -2.24], [2.492, 4.316, -1.417], [0.0, 0.0, -1.417], [2.492, 1.439, -0.823], [0.0, 5.755, -0.823], [4.228, 1.311, 0.0], [1.736, 3.006, 0.0], [4.005, 4.316, 0.0], [1.736, 5.627, 0.0], [4.228, 7.322, 0.0], [1.513, 8.633, 0.0], [0.0, 2.878, 0.823], [2.492, 7.194, 0.823], [2.492, 4.316, 1.417], [4.984, 8.633, 1.417], [3.249, 5.884, 2.24], [0.757, 4.188, 2.24], [3.471, 2.878, 2.24], [0.757, 1.567, 2.24], [3.249, 8.505, 2.24], [0.979, 7.194, 2.24], [0.0, 5.755, 3.064], [2.492, 1.439, 3.064], [0.0, 2.878, 3.657], [2.492, 7.194, 3.657], [1.732, 2.747, 4.509], [4.231, 4.442, 4.509], [1.515, 5.76, 4.508], [4.224, 7.064, 4.51], [1.739, 0.126, 4.51], [4.007, 1.444, 4.508], [2.492, 4.317, 5.298], [4.984, 8.633, 5.297], [0.001, 5.756, 5.895], [2.493, 1.439, 5.895], [3.472, 0.008, 6.757], [0.98, 4.325, 6.758], [3.257, 5.623, 6.761], [0.764, 1.306, 6.761], [3.246, 3.0, 6.76], [0.753, 7.317, 6.76], [2.494, 7.195, 7.554], [0.003, 2.878, 7.554], [2.495, 4.316, 8.132], [0.002, 8.632, 8.132], [1.509, 2.898, 9.001], [4.001, 7.214, 9.001], [1.724, 8.485, 9.005], [4.217, 4.169, 9.005], [1.757, 5.874, 9.014], [4.249, 1.557, 9.014], [2.497, 1.437, 9.829], [0.005, 5.754, 9.829], [0.009, 2.87, 10.636], [2.502, 7.187, 10.636], [3.785, 4.909, 11.881], [1.294, 0.592, 11.881], [2.297, 2.846, 11.925], [4.79, 7.163, 11.926], [3.762, 0.808, 11.976], [1.269, 5.124, 11.976], [4.82, 2.844, 13.434], [2.328, 7.161, 13.435], [0.098, 8.595, 13.746], [2.59, 4.278, 13.746], [2.326, 1.427, 14.091], [4.817, 5.743, 14.091], [3.563, 7.902, 15.478], [1.071, 3.586, 15.478], [4.728, 1.407, 15.607], [2.236, 5.723, 15.607], [1.055, 7.902, 15.79], [3.548, 3.586, 15.79], [2.332, 1.406, 16.981], [4.824, 5.722, 16.981], [2.636, 7.126, 17.45], [0.144, 2.81, 17.45], [4.828, -0.036, 17.922], [2.336, 4.28, 17.922], [1.057, 6.423, 19.129], [3.55, 2.106, 19.129], [2.246, -0.037, 19.254], [4.737, 4.279, 19.254], [3.577, 6.425, 19.44], [1.086, 2.108, 19.44], [4.827, -0.051, 20.814], [2.336, 4.265, 20.814]]}, "structure_relaxed_in_r2scan": {"lattice_angstrom": [[4.984, 0.0, 0.0], [0.0, 8.633, 0.0], [2.455, 1.376, 35.293]], "species": ["Co", "Co", "Nb", "Nb", "Co", "Co", "Co", "Co", "Co", "Co", "Nb", "Nb", "Ga", "Ga", "O", "O", "O", "O", "O", "O", "Ga", "Ga", "Ga", "Ga", "O", "O", "O", "O", "O", "O", "Ga", "Ga", "Ga", "Ga", "O", "O", "O", "O", "O", "O", "Ga", "Ga", "Ga", "Ga", "O", "O", "O", "O", "O", "O", "Ga", "Ga", "Ga", "Ga", "O", "O", "O", "O", "O", "O", "Ga", "Ga", "Ga", "Ga", "O", "O", "O", "O", "O", "O", "Ga", "Ga", "Ga", "Ga", "O", "O", "O", "O", "O", "O", "Ga", "Ga", "Ga", "Ga", "O", "O", "O", "O", "O", "O", "Ga", "Ga", "Ga", "Ga", "O", "O", "O", "O", "O", "O", "Ga", "Ga", "Nb", "Nb", "Co", "Co", "Co", "Co", "Co", "Co", "Nb", "Nb", "Co", "Co", "Nb", "Nb", "Co", "Co", "Co", "Co", "Co", "Co", "Nb", "Nb", "Co", "Co", "Nb", "Nb", "Co", "Co", "Co", "Co", "Co", "Co", "Nb", "Nb"], "cartesian_positions_angstrom": [[2.469, 4.349, -13.851], [-0.023, 0.032, -13.851], [4.958, 5.788, -13.457], [2.466, 1.472, -13.457], [3.724, 7.885, -11.928], [1.232, 3.568, -11.928], [2.438, 5.798, -11.931], [4.93, 1.481, -11.931], [3.766, 3.641, -11.93], [1.274, 7.957, -11.93], [-0.003, 5.759, -10.646], [2.489, 1.442, -10.646], [2.49, 7.195, -9.8], [-0.003, 2.879, -9.8], [4.237, 7.067, -8.962], [1.745, 2.75, -8.962], [4.221, 4.454, -8.962], [1.73, 0.138, -8.961], [3.998, 1.431, -8.959], [1.506, 5.748, -8.958], [-0.001, 0.002, -8.129], [2.491, 4.318, -8.129], [2.491, 1.441, -7.558], [-0.002, 5.757, -7.558], [3.469, 8.634, -6.722], [0.757, 7.324, -6.721], [0.978, 4.319, -6.721], [3.249, 3.008, -6.721], [0.756, 1.311, -6.719], [3.247, 5.628, -6.72], [-0.0, 2.879, -5.898], [2.492, 7.196, -5.898], [4.983, -0.0, -5.302], [2.491, 4.316, -5.301], [1.736, 8.506, -4.482], [4.226, 1.57, -4.484], [1.513, 2.874, -4.484], [4.229, 4.189, -4.483], [1.734, 5.886, -4.484], [4.005, 7.19, -4.483], [2.492, 1.439, -3.657], [0.0, 5.755, -3.657], [0.0, 2.878, -3.064], [2.492, 7.194, -3.064], [0.757, 4.445, -2.24], [3.249, 2.75, -2.24], [0.979, 1.439, -2.24], [3.249, 0.128, -2.24], [0.757, 7.066, -2.24], [3.471, 5.755, -2.24], [2.492, 4.316, -1.417], [0.0, 0.0, -1.417], [2.492, 1.439, -0.823], [0.0, 5.755, -0.823], [4.228, 1.311, 0.0], [1.736, 3.006, 0.0], [4.005, 4.316, 0.0], [1.736, 5.627, 0.0], [4.228, 7.322, 0.0], [1.513, 8.633, 0.0], [0.0, 2.878, 0.823], [2.492, 7.194, 0.823], [2.492, 4.316, 1.417], [4.984, 8.633, 1.417], [3.249, 5.884, 2.24], [0.757, 4.188, 2.24], [3.471, 2.878, 2.24], [0.757, 1.567, 2.24], [3.249, 8.505, 2.24], [0.979, 7.194, 2.24], [0.0, 5.755, 3.064], [2.492, 1.439, 3.064], [0.0, 2.878, 3.657], [2.492, 7.194, 3.657], [1.734, 2.748, 4.483], [4.228, 4.443, 4.482], [1.512, 5.758, 4.483], [4.227, 7.066, 4.482], [1.735, 0.127, 4.482], [4.005, 1.441, 4.482], [2.491, 4.317, 5.302], [4.983, 8.634, 5.304], [-0.002, 5.754, 5.898], [2.491, 1.438, 5.898], [3.467, 0.001, 6.725], [0.976, 4.317, 6.724], [3.248, 5.625, 6.723], [0.758, 1.31, 6.724], [3.244, 3.004, 6.723], [0.754, 7.319, 6.723], [2.49, 7.192, 7.559], [-0.003, 2.877, 7.559], [2.488, 4.315, 8.13], [-0.003, 8.632, 8.13], [1.504, 2.883, 8.958], [3.997, 7.201, 8.959], [1.728, 8.495, 8.963], [4.218, 4.179, 8.964], [1.743, 5.884, 8.96], [4.236, 1.567, 8.96], [2.488, 1.438, 9.8], [-0.004, 5.754, 9.8], [-0.008, 2.874, 10.646], [2.484, 7.19, 10.646], [3.748, 4.997, 11.932], [1.256, 0.68, 11.932], [2.419, 2.84, 11.931], [4.911, 7.156, 11.931], [3.706, 0.753, 11.927], [1.214, 5.07, 11.927], [4.932, 2.854, 13.458], [2.44, 7.171, 13.458], [-0.051, 8.608, 13.851], [2.441, 4.292, 13.851], [2.434, 1.408, 14.271], [4.927, 5.725, 14.271], [3.69, 7.891, 15.763], [1.198, 3.574, 15.763], [4.93, 1.403, 15.765], [2.438, 5.72, 15.765], [1.184, 7.889, 15.765], [3.676, 3.573, 15.765], [2.437, 1.409, 17.196], [4.929, 5.726, 17.196], [2.438, 7.164, 17.647], [-0.055, 2.848, 17.647], [4.93, -0.032, 18.097], [2.438, 4.284, 18.097], [1.181, 6.441, 19.528], [3.673, 2.125, 19.528], [2.435, -0.022, 19.529], [4.927, 4.294, 19.529], [3.687, 6.439, 19.529], [1.195, 2.122, 19.529], [4.919, -0.024, 21.022], [2.427, 4.293, 21.022]]}}, {"contact_face": "(111)", "contact_strains_percent": [4.0, 4.0], "area_angstrom2": 43.0, "formula": "Co30Ga36Nb16O54", "electron_barrier_eV": 0.88, "hole_barrier_eV": 3.74, "interface_energy_J_per_m2": 0.63, "k_mesh": [6, 4, 1], "largest_force_eV_per_angstrom": 0.114, "relaxation_settled": true, "thickest_mixed_layer_angstrom": 0.0, "contact_atoms": 46, "contact_atoms_over_3.6_angstrom_from_the_semiconductors": 30, "structure_from_the_learned_potential": {"lattice_angstrom": [[4.984, 0.0, 0.0], [0.0, 8.633, 0.0], [2.516, 1.454, 34.906]], "species": ["Co", "Co", "Nb", "Nb", "Co", "Co", "Co", "Co", "Co", "Co", "Nb", "Nb", "Ga", "Ga", "O", "O", "O", "O", "O", "O", "Ga", "Ga", "Ga", "Ga", "O", "O", "O", "O", "O", "O", "Ga", "Ga", "Ga", "Ga", "O", "O", "O", "O", "O", "O", "Ga", "Ga", "Ga", "Ga", "O", "O", "O", "O", "O", "O", "Ga", "Ga", "Ga", "Ga", "O", "O", "O", "O", "O", "O", "Ga", "Ga", "Ga", "Ga", "O", "O", "O", "O", "O", "O", "Ga", "Ga", "Ga", "Ga", "O", "O", "O", "O", "O", "O", "Ga", "Ga", "Ga", "Ga", "O", "O", "O", "O", "O", "O", "Ga", "Ga", "Ga", "Ga", "O", "O", "O", "O", "O", "O", "Ga", "Ga", "Nb", "Nb", "Co", "Co", "Co", "Co", "Co", "Co", "Nb", "Nb", "Co", "Co", "Nb", "Nb", "Co", "Co", "Co", "Co", "Co", "Co", "Nb", "Nb", "Co", "Co", "Nb", "Nb", "Co", "Co", "Co", "Co", "Co", "Co", "Nb", "Nb"], "cartesian_positions_angstrom": [[0.182, 2.923, -13.744], [2.675, 7.239, -13.744], [4.915, 5.744, -13.418], [2.423, 1.428, -13.418], [3.808, 3.706, -11.971], [1.319, 8.024, -11.97], [4.876, 1.432, -11.945], [2.384, 5.749, -11.945], [3.86, 7.834, -11.859], [1.364, 3.519, -11.858], [0.018, 5.749, -10.627], [2.51, 1.434, -10.627], [4.979, 2.878, -9.844], [2.486, 7.194, -9.844], [4.247, 7.071, -9.01], [4.218, 4.46, -9.003], [1.726, 0.143, -9.003], [1.754, 2.754, -9.009], [4.004, 1.429, -8.996], [1.512, 5.746, -8.995], [4.985, 8.632, -8.135], [2.493, 4.316, -8.135], [4.985, 5.755, -7.549], [2.492, 1.439, -7.549], [0.979, 4.308, -6.758], [3.255, 3.01, -6.758], [0.751, 1.316, -6.758], [0.763, 7.327, -6.758], [3.471, 8.624, -6.758], [3.244, 5.632, -6.758], [0.0, 2.878, -5.896], [2.492, 7.194, -5.896], [4.984, 0.0, -5.297], [2.492, 4.316, -5.297], [1.739, 8.507, -4.507], [4.223, 1.57, -4.508], [1.515, 2.872, -4.507], [4.232, 4.19, -4.507], [1.731, 5.886, -4.508], [4.007, 7.189, -4.507], [2.492, 1.439, -3.657], [0.0, 5.755, -3.657], [0.0, 2.878, -3.064], [2.492, 7.194, -3.064], [0.757, 4.445, -2.24], [3.249, 2.75, -2.24], [0.979, 1.439, -2.24], [3.249, 0.128, -2.24], [0.757, 7.066, -2.24], [3.471, 5.755, -2.24], [2.492, 4.316, -1.417], [0.0, 0.0, -1.417], [2.492, 1.439, -0.823], [0.0, 5.755, -0.823], [4.228, 1.311, 0.0], [1.736, 3.006, 0.0], [4.005, 4.316, 0.0], [1.736, 5.627, 0.0], [4.228, 7.322, 0.0], [1.513, 8.633, 0.0], [0.0, 2.878, 0.823], [2.492, 7.194, 0.823], [2.492, 4.316, 1.417], [4.984, 8.633, 1.417], [3.249, 5.884, 2.24], [0.757, 4.188, 2.24], [3.471, 2.878, 2.24], [0.757, 1.567, 2.24], [3.249, 8.505, 2.24], [0.979, 7.194, 2.24], [0.0, 5.755, 3.064], [2.492, 1.439, 3.064], [0.0, 2.878, 3.657], [2.492, 7.194, 3.657], [1.731, 2.747, 4.508], [4.232, 4.442, 4.508], [1.515, 5.76, 4.508], [4.224, 7.063, 4.508], [1.739, 0.126, 4.508], [4.008, 1.443, 4.508], [2.492, 4.317, 5.298], [4.985, 8.633, 5.298], [0.001, 5.756, 5.896], [2.493, 1.439, 5.896], [3.244, 3.002, 6.758], [0.764, 1.306, 6.758], [3.256, 5.623, 6.758], [3.472, 0.007, 6.758], [0.98, 4.323, 6.757], [0.752, 7.319, 6.758], [2.493, 7.194, 7.55], [4.985, 2.877, 7.55], [4.986, 0.001, 8.135], [2.494, 4.317, 8.135], [4.004, 7.208, 8.999], [1.512, 2.891, 8.999], [1.728, 8.493, 9.003], [1.756, 5.882, 9.006], [4.248, 1.565, 9.007], [4.22, 4.177, 9.004], [2.49, 1.439, 9.84], [4.982, 5.755, 9.84], [2.506, 7.204, 10.629], [0.014, 2.888, 10.629], [3.855, 0.814, 11.864], [1.362, 5.13, 11.865], [4.88, 7.232, 11.921], [2.388, 2.916, 11.921], [1.319, 0.636, 11.984], [3.811, 4.952, 11.984], [2.432, 7.206, 13.415], [4.924, 2.89, 13.415], [2.688, 1.472, 13.742], [0.196, 5.789, 13.742], [2.429, 4.312, 14.15], [4.921, 8.629, 14.15], [3.662, 6.452, 15.472], [1.17, 2.136, 15.472], [4.862, 4.328, 15.595], [2.37, 8.644, 15.595], [1.161, 6.482, 15.779], [3.653, 2.166, 15.778], [2.443, 4.33, 17.014], [4.935, 8.647, 17.014], [2.741, 7.248, 17.451], [0.248, 2.931, 17.45], [4.936, 5.772, 17.898], [2.444, 1.456, 17.898], [1.167, 7.921, 19.148], [3.66, 3.605, 19.149], [2.382, 5.769, 19.264], [4.874, 1.452, 19.265], [3.681, 7.948, 19.45], [1.19, 3.631, 19.449], [4.936, 5.778, 20.768], [2.444, 1.462, 20.768]]}, "structure_relaxed_in_r2scan": {"lattice_angstrom": [[4.984, 0.0, 0.0], [0.0, 8.633, 0.0], [2.481, 1.45, 35.336]], "species": ["Co", "Co", "Nb", "Nb", "Co", "Co", "Co", "Co", "Co", "Co", "Nb", "Nb", "Ga", "Ga", "O", "O", "O", "O", "O", "O", "Ga", "Ga", "Ga", "Ga", "O", "O", "O", "O", "O", "O", "Ga", "Ga", "Ga", "Ga", "O", "O", "O", "O", "O", "O", "Ga", "Ga", "Ga", "Ga", "O", "O", "O", "O", "O", "O", "Ga", "Ga", "Ga", "Ga", "O", "O", "O", "O", "O", "O", "Ga", "Ga", "Ga", "Ga", "O", "O", "O", "O", "O", "O", "Ga", "Ga", "Ga", "Ga", "O", "O", "O", "O", "O", "O", "Ga", "Ga", "Ga", "Ga", "O", "O", "O", "O", "O", "O", "Ga", "Ga", "Ga", "Ga", "O", "O", "O", "O", "O", "O", "Ga", "Ga", "Nb", "Nb", "Co", "Co", "Co", "Co", "Co", "Co", "Nb", "Nb", "Co", "Co", "Nb", "Nb", "Co", "Co", "Co", "Co", "Co", "Co", "Nb", "Nb", "Co", "Co", "Nb", "Nb", "Co", "Co", "Co", "Co", "Co", "Co", "Nb", "Nb"], "cartesian_positions_angstrom": [[-0.006, 2.875, -13.904], [2.486, 7.192, -13.904], [4.973, 5.757, -13.458], [2.481, 1.441, -13.458], [3.735, 3.641, -11.923], [1.243, 7.957, -11.923], [4.941, 1.407, -11.924], [2.449, 5.723, -11.924], [3.778, 7.89, -11.926], [1.285, 3.573, -11.926], [-0.001, 5.753, -10.637], [2.491, 1.436, -10.637], [4.983, 2.878, -9.808], [2.491, 7.194, -9.808], [4.236, 7.059, -8.954], [4.225, 4.454, -8.955], [1.734, 0.137, -8.954], [1.743, 2.743, -8.955], [3.996, 1.434, -8.953], [1.504, 5.752, -8.953], [4.983, 8.632, -8.129], [2.49, 4.316, -8.13], [4.982, 5.752, -7.556], [2.488, 1.438, -7.556], [0.979, 4.316, -6.718], [3.243, 3.004, -6.721], [0.754, 1.312, -6.718], [0.756, 7.318, -6.723], [3.47, 8.636, -6.718], [3.246, 5.625, -6.718], [-0.004, 2.878, -5.899], [2.492, 7.194, -5.9], [4.985, -0.004, -5.304], [2.491, 4.315, -5.302], [1.737, 8.505, -4.481], [4.23, 1.563, -4.48], [1.51, 2.874, -4.483], [4.227, 4.189, -4.478], [1.736, 5.884, -4.481], [4.003, 7.192, -4.481], [2.492, 1.439, -3.657], [0.0, 5.755, -3.657], [0.0, 2.878, -3.064], [2.492, 7.194, -3.064], [0.757, 4.445, -2.24], [3.249, 2.75, -2.24], [0.979, 1.439, -2.24], [3.249, 0.128, -2.24], [0.757, 7.066, -2.24], [3.471, 5.755, -2.24], [2.492, 4.316, -1.417], [0.0, 0.0, -1.417], [2.492, 1.439, -0.823], [0.0, 5.755, -0.823], [4.228, 1.311, 0.0], [1.736, 3.006, 0.0], [4.005, 4.316, 0.0], [1.736, 5.627, 0.0], [4.228, 7.322, 0.0], [1.513, 8.633, 0.0], [0.0, 2.878, 0.823], [2.492, 7.194, 0.823], [2.492, 4.316, 1.417], [4.984, 8.633, 1.417], [3.249, 5.884, 2.24], [0.757, 4.188, 2.24], [3.471, 2.878, 2.24], [0.757, 1.567, 2.24], [3.249, 8.505, 2.24], [0.979, 7.194, 2.24], [0.0, 5.755, 3.064], [2.492, 1.439, 3.064], [0.0, 2.878, 3.657], [2.492, 7.194, 3.657], [1.735, 2.746, 4.48], [4.222, 4.446, 4.477], [1.514, 5.756, 4.479], [4.227, 7.061, 4.48], [1.728, 0.129, 4.476], [4.006, 1.44, 4.479], [2.488, 4.315, 5.305], [4.98, 8.63, 5.304], [-0.0, 5.753, 5.899], [2.491, 1.436, 5.898], [3.248, 3.001, 6.721], [0.757, 1.307, 6.721], [3.249, 5.626, 6.722], [3.468, 0.001, 6.728], [0.976, 4.317, 6.729], [0.756, 7.32, 6.721], [2.491, 7.192, 7.557], [4.983, 2.874, 7.557], [4.984, -0.002, 8.132], [2.493, 4.314, 8.131], [3.996, 7.198, 8.956], [1.504, 2.882, 8.956], [1.737, 8.494, 8.954], [1.743, 5.887, 8.956], [4.235, 1.571, 8.957], [4.231, 4.177, 8.953], [2.49, 1.437, 9.81], [4.983, 5.754, 9.81], [2.49, 7.195, 10.639], [-0.002, 2.878, 10.639], [3.773, 0.744, 11.928], [1.281, 5.06, 11.928], [4.936, 7.226, 11.926], [2.444, 2.91, 11.926], [1.238, 0.674, 11.925], [3.731, 4.99, 11.925], [2.476, 7.191, 13.46], [4.968, 2.875, 13.46], [2.479, 1.442, 13.906], [-0.013, 5.759, 13.906], [2.477, 4.32, 14.259], [4.969, 8.637, 14.259], [3.72, 6.476, 15.774], [1.228, 2.16, 15.774], [4.968, 4.319, 15.775], [2.476, 8.635, 15.775], [1.227, 6.48, 15.781], [3.719, 2.164, 15.781], [2.472, 4.325, 17.23], [4.964, 8.641, 17.23], [2.477, 7.202, 17.668], [-0.015, 2.886, 17.668], [4.965, 5.765, 18.107], [2.472, 1.448, 18.107], [1.226, 7.922, 19.556], [3.718, 3.605, 19.556], [2.474, 5.766, 19.562], [4.966, 1.45, 19.562], [3.718, 7.926, 19.562], [1.226, 3.609, 19.562], [4.964, 5.762, 21.079], [2.472, 1.446, 21.08]]}}], "notes_on_the_results": {"notes": ["the learned potential has no spin; in r²SCAN the moments were started parallel, and some may have turned over; no other start was tried, though another order may lie lower, and the real crystal may be antiferromagnetic or nonmagnetic"]}, "run_times": ["structure search with the learned potential PET-MAD, 2 runs (136 atoms): 1,054 to 1,065 s each on 16 vCPUs (AMD EPYC).", "r²SCAN relaxation in our DFT code, 2 runs (136 atoms): 1,450 to 1,466 s each on 16 vCPUs (AMD EPYC).", "r²SCAN single point in our DFT code (136 atoms): 6,839 s on 16 vCPUs (AMD EPYC).", "r²SCAN single point in our DFT code (136 atoms): 622 s on 16 vCPUs (AMD EPYC).", "r²SCAN relaxation of the bulk contact, strained and unstrained, in our DFT code, 2 runs (6 atoms): 126 to 243 s each on 4 vCPUs (AMD EPYC, Intel Xeon)."]}